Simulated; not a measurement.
{"formula": "BaAg3Sn", "space_group": "Imma", "property": "optical response and colour of a metal", "method": {"name": "r²SCAN", "program": "dft", "known_error": "In our tests on 21 metals, its reflectance near 633 nm missed the measured one by 4 percentage points in the median, but by 19 to 28 in copper, TiN and AuAl₂, and in an earlier test by 38 in VN."}, "notes": ["The spectrum is that of independent particles, without local fields or spin–orbit coupling. The free electrons' damping isn't calculated, but taken as 0.1 eV. The transitions between bands are smeared by 0.1 eV, and their lifetimes, which would smooth peaks and dips, are left out.", "A reflectance is a flat surface's at normal incidence, and the colour is that of its mirror reflection in daylight. They and ε are means over polarisations. The film is free-standing and has that mean ε, and the sunlight is AM1.5G. The sphere is far smaller than the wavelength, and a value for a range is a mean over photon energy.", "r²SCAN puts the filled d bands of Ag too high, so any transitions from them begin too low, in a true metal by some tenths of an eV.", "The lowest plasmon is taken as the first energy at which ε₁ rises through zero with an ε₂ under 2, or under 5 if that zero is sharp. The strongest peak of energy loss can lie far higher. Over 8 eV ε₁ often grazes zero, so the plasmon can be many eV wide, and another zero could have counted. Its energy hasn't been tested against measurement."], "caution": "The crystal's structure or ground state is in some doubt; see the notes after the results.", "structure": {"cell": {"a": 5.737, "b": 10.159, "c": 9.376}, "sites": [["Ba", "4e", 0, 0.25, 0.4522], ["Ag", "4e", 0, 0.25, 0.8397], ["Ag", "8g", 0.25, 0.5228, 0.25], ["Sn", "4a", 0, 0, 0]], "relaxed_in": "r²SCAN", "starting_structure": "a calculated one from the Alexandria database"}, "values": {"unscreened_plasma_energy_of_free_electrons_eV": 3.81, "least_unscreened_plasma_energy_over_polarisations_eV": 3.26, "polarisation_of_plasmon_and_onset": "along c", "lowest_plasmon_eV": 9.01, "interband_onset_eV": null, "reflectance_percent": {"450 nm": 53, "550 nm": 56, "633 nm": 61, "650 nm": 61}, "permittivity_at_633_nm": {"ε1": -5.8, "ε2": 13}, "interband_ε2": {"0.5 eV": 27, "0.75 eV": 34, "1 eV": 38, "1.25 eV": 26, "1.5 eV": 19, "2 eV": 12, "3 eV": 6.9, "5 eV": 4.5}, "plasmonic_quality_−ε1/ε2_at_633_nm": 0.45, "colour_CIELAB": {"L*": 80, "a*": 3, "b*": 4, "C*": 5}, "sunlight_absorbed_by_an_opaque_piece_percent": 40, "daylight_through_a_10_nm_film_percent": 36, "width_of_hyperbolic_range_eV": 0.0, "absorption_of_a_small_sphere_in_water_um2_per_um3": {"400 to 700 nm": 26, "700 to 1350 nm": 5.6}, "mean_interband_ε2_from_800_to_2500_nm": 30}, "ground_state": {"method": "r²SCAN", "program": "dft", "energy_above_hull_meV_per_atom": 99, "magnetic_order": "none"}, "notes_on_the_results": {"notes": ["The free electrons' plasma energy is 3.81 eV (3.3 along a, 3.3 along b and 4.7 along c). The plasmon is given for light polarised along c, where the crystal conducts best. That polarisation's ε₁ first rises through zero at 0.71 eV, but with an ε₂ of 57 that is too damped to count as a plasmon. The lowest zero that is sharp, or has little loss, is the plasmon at 9.01 eV.", "Up to 8 eV, the mean ε₂ of the transitions between bands has a local peak of 44 at 0.9 eV. For light polarised along c, the ε₂ of the transitions between bands is already over 1 at 0.3 eV, the lowest energy that is looked at, so no onset is given. A clear window, in which it stays under 1 just above the plasmon, is looked for only where the plasmon lies under 5 eV.", "At 633 nm, by axis, ε is −7.9 + 15i along a, 3.0 + 15i along b and −12 + 8.2i along c. Depending on the polarisation, it reflects 62% along a, 46% along b and 75% along c, a contrast of 30 points by the unrounded values.", "The absorption of a small sphere of it in water has no strong, clear peak between 0.5 and 5 eV, but rises to 87 μm² per μm³ by 5 eV. The sphere's plasmon needs ε₁ near −3.5 and a small ε₂.", "From 0.64 eV to 1.53 eV, ε₁ is negative for one polarisation and positive for another, and that is the widest of several such stretches. But to count as hyperbolic it has to be larger in size than ε₂ in both, and no such range is 0.05 eV wide. Within that stretch it comes nearest at 0.93 eV, where ε is 10 + 34i along a, −3.8 + 23i along b and −26 + 76i along c.", "The remaining notes are on the crystal's structure and ground state.", "Another structure of this formula, one from Alexandria in space group I4mm, lies 38 meV per atom below the crystal."]}, "run_times": {"this_property": ["r²SCAN single point with independent-particle optics (10 atoms, 256 k-points, 128-point k-mesh for the optics, 168 bands, k·p interpolation between the k-points): 3.6 min on 4 vCPUs (Intel Xeon)."]}}